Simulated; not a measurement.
{"formula": "InSiP3", "space_group": "Pnma", "property": "point defect", "of": {"defect": "C on P's site", "site": ["P", "4c", 0.1296, 0.25, 0.1011]}, "method": {"name": "HSE06 supercell at one k-point, with the atoms held where r²SCAN left them after a search in PBEsol, and corrected for its size", "program": "VASP 6.6.1, with our DFT code for the band gap and the permittivities, and pydefect 0.10.1 for the correction"}, "notes": ["Charges from +1 to −1 were calculated, in a supercell of 80 atoms whose images lie 12.2 Å apart. There, at one mean-value k-point, away from Γ, VASP relaxed nine defect structures with PBEsol, and then, with r²SCAN, the best at each charge that the defect held. A relaxation stops, often at its first step in the second functional, once it is predicted to gain under 4 meV more in the first or 8 meV in the second, and that gain is counted. One that runs out of steps may have up to 50 meV left. The size correction (after Kumagai and Oba) uses a static permittivity of 19 to 27 by axis. Of two sites it is on the one that is lowest at a charge of −1, by 0.01 eV in PBEsol. Its other charges were started only there, and on another site its levels may differ.", "Only the nearest neighbours are listed, so longer bonds may be left out.", "A shallow level's depth isn't the hybrid's own, since the model takes its mass and permittivity from the study in r²SCAN."], "caution": "Some of these results are doubtful; see the notes after them.", "values": {"host_band_gap_eV": 0.51, "stable_charges": [0, -1], "transition_levels": [{"charges": "0/-1", "above_valence_band_eV": 0.02, "below_conduction_band_eV": 0.49, "kind": "shallow acceptor"}]}, "structure": {"cell": {"a": 6.124, "b": 10.182, "c": 6.58}, "sites": [["In", "4a", 0, 0, 0], ["Si", "4c", 0.0005, 0.25, 0.4199], ["P", "4c", 0.1296, 0.25, 0.1011], ["P", "8d", 0.0968, 0.0665, 0.5927]], "relaxed_in": "r²SCAN", "starting_structure": "a calculated one from the Alexandria database"}, "ground_state": {"method": "r²SCAN", "program": "our DFT code", "energy_above_hull_meV_per_atom": 19, "magnetic_order": "none"}, "notes_on_the_results": {"notes": ["VASP then ran HSE06 on two of the defect's structures and on the perfect cell, with the atoms held. Those are the states that were stable in r²SCAN or might become so, and the hybrid hasn't tested any other charge. The valence-band top is the perfect cell's highest level, moved by r²SCAN's step from its k-point to the true top, and the gap of 0.5 eV is HSE06's by our DFT code.", "As the Fermi level rises through the gap, the defect's charge goes from 0 to −1. (0/−1) is shallow: no deeper state of its hole was found, and a hydrogen-like model with a calculated band mass of 0.63 free-electron masses binds it by roughly 0.016 eV. No positive state was found to be stable in the gap.", "Counting from the valence-band top, the study from r²SCAN's energies, in the same gap, has (0/−1) shallow, about 0.016 eV from the valence-band top by a hydrogen-like model.", "At a charge of −1, it has 2 Si at 1.87 Å, where P had 2 Si at 2.24 to 2.28 Å.", "In HSE06 some of the charge is in a band at a charge of 0, so that state is left out.", "These further numbers aren't settled. A state at a charge of 0 isn't counted, since some of the charge is in a band. If it is counted, then by HSE06's own states, at 0 and −1, (0/−1) lies 0.13 eV inside the valence band. The energy of so spread a hole depends on the cell. At its one k-point, the perfect crystal's highest filled level lies 0.28 eV below the valence-band top, and the hole gains up to 0.08 eV by exchange with itself.", "The remaining notes are on the crystal's structure and ground state.", "In r²SCAN, a gap as narrow as this crystal's is often half the real one, or less."], "on_the_method": {"known_error": "Only two deep acceptors' levels were checked, which were 0.06 and 0.13 eV deeper than measured."}}, "run_times": {"this_property": ["Our DFT code, r²SCAN single point (20 atoms, 24 k-points): 14 s on 4 vCPUs (Intel Xeon).", "Our DFT code, HSE06 single point with band energies, 3 runs (20 atoms, 54 k-points): from 1.9 min (bands at 2 k-points) to 6.5 min (bands at 14 k-points) on 32 vCPUs (Intel Xeon), summing to 13 min.", "Our DFT code, r²SCAN single point with band energies (20 atoms, 75 k-points, bands at 4 k-points): 19 s on 4 vCPUs (Intel Xeon).", "Our DFT code, r²SCAN DFPT Γ-point phonons, permittivity and Born charges with their ground state (20 atoms, 90 k-points, 360-point k-mesh for the density and further k-points of its own for the field's response): 3.6 min on 16 vCPUs (Intel Xeon).", "pydefect, finite-size charge corrections, 9 runs: 2 to 3 s each on 4 vCPUs (AMD EPYC), summing to 21 s.", "Its runs, timed or not, include those on the perfect crystal, and the semilocal search for the defect's structures."]}}